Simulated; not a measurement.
{"formula": "CaZrO3", "space_group": "P4mm", "property": "relaxed structure and formation energy", "method": {"name": "r²SCAN", "program": "dft", "known_error": "On oxides and halides in our tests, it missed measured formation enthalpies by 0.07 eV per atom and volumes by 1% on average. Its competing phases and elements may have used any of our builds. Put on one zero, their energies agreed within 0.13 meV per atom in nine of ten, but about one magnetic run in fifty ended in another state."}, "notes": ["The hull is built from a list of measured and predicted phases of these elements, in the same method. Most of those were relaxed by a learned potential and then loosely by DFT, which in a few left the potential's cell as it was.", "In our tests the cohesive energies of 22 transition metals missed by 0.4 eV per atom on average, and a compound carries its elements' errors in proportion.", "A label such as O1 counts that element's sites, in the structure's order.", "The formation energy is relative to fcc Ca, ω-Zr (lower in r²SCAN than its usual form) and O₂ molecules.", "The gap in r²SCAN is typically 20 to 30% too narrow, by our tests."], "caution": "Some of these results are doubtful; see the notes after them.", "structure": {"cell": {"a": 4.046, "c": 4.335}, "sites": [["Ca", "1a", 0, 0, 0], ["Zr", "1b", 0.5, 0.5, 0.6035], ["O", "1b", 0.5, 0.5, 0.1507], ["O", "2c", 0.5, 0, 0.6978]], "relaxed_in": "r²SCAN", "before_relaxation": {"source": "a guess, made by putting other elements into a known structure and scaling its cell", "space_group": "P4mm", "cell": {"a": 4.108, "c": 4.142}, "sites": [["Ca", "1a", 0, 0, 0], ["Zr", "1b", 0.5, 0.5, 0.478], ["O", "1b", 0.5, 0.5, 0.021], ["O", "2c", 0.5, 0, 0.512]]}}, "values": {"formation_energy_eV_per_atom": -3.461, "energy_above_hull_meV_per_atom": 133, "cohesive_energy_eV_per_atom": 6.72, "band_gap_eV": 4.04, "gap_is_direct": false, "least_direct_gap_eV": 4.45, "density_g_per_cm3": 4.2, "volume_Å3_per_atom": 14.19, "magnetic_order": "none", "dimensions_of_bonding": 3, "is_polar": true, "nearest_neighbours_Å": {"Zr–O": 1.96, "Ca–O": 2.41}, "neighbours": {"Ca": "8 O (4 at 2.41 and 4 at 2.93 Å)", "Zr": "6 O (1 at 1.96, 4 at 2.06 and 1 at 2.37 Å) [ZrO₆ octahedron, uneven bonds, angles 79 to 101°]", "O1": "2 Zr at 1.96 and 2.37 Å (180° apart) and 4 Ca at 2.93 Å", "O2": "2 Zr at 2.06 Å (157° apart) and 2 Ca at 2.41 Å"}, "shortest_distances_of_other_pairs_Å": {"Ca–Zr": 3.34}, "lowest_mixture_of_other_formulas": [{"formula": "Ca2ZrO4", "space_group": "Pbam", "share_of_atoms": 0.583, "formation_energy_eV_per_atom": -3.494, "structure_is_by_analogy": true}, {"formula": "Ca2Zr7O16", "space_group": "R-3", "share_of_atoms": 0.417, "formation_energy_eV_per_atom": -3.687, "structure_is_by_analogy": true}], "energy_above_that_mixture_meV_per_atom": 113}, "measured": ["Measured on CaZrO3 (perovskite type, Pnma): density 4.621 g/cm³ (X-ray cell volume).", "Measured on CaZrO3 (Pnma): formation enthalpy -1776 kJ/mol (powder, 298.15 K, hydrofluoric acid solution calorimetry).", "Measured on CaZrO3 (perovskite, Pnma): formation enthalpy -1766.9 kJ/mol (298.15 K).", "Measured on CaZrO3 (Pm-3m): volume 12.99 Å³/atom (diffraction)."], "notes_on_the_results": {"notes": ["DFT reaches this structure both by itself and after a learned potential has taken the relaxation's first steps. No distortion of lower symmetry was looked for, except any that an order of spins or orbitals brings, so the crystal may be unstable against one.", "The crystal's relaxation moved far from the starting structure.", "Through its 8 O, Ca shares faces with 4 Ca and 4 Zr, and corners with 4 Ca and 4 Zr. Through its 6 O, Zr shares faces with 4 Ca, and corners with 4 Ca and 6 Zr (Zr–O–Zr 157 to 180°).", "The crystal lies 133 meV per atom above another structure of this formula, a measured one (COD 1532747) in space group Pnma. That structure has a formation energy of −3.595 eV per atom and 12.9 Å³ per atom, and is listed with 20 atoms in its primitive cell. On its own mesh of k-points, that structure's gap is 4.6 eV in r²SCAN.", "No moments survive from a start with parallel spins.", "The band gap is indirect, from R to Γ. The least direct gap lies at Γ."]}, "run_times": {"relaxation_and_ground_state": ["The learned potential PET-MAD, first guess at the structure, which DFT may not use (5 atoms): 17 s on 4 vCPUs (AMD EPYC).", "r²SCAN single point, 3 runs (5 atoms): from 8 s (588 k-points) to 12 s (128 k-points, spin-polarised) on 4 vCPUs (Intel Xeon), summing to 32 s.", "r²SCAN relaxation, 2 runs (5 atoms): 10 s (128 k-points, 6 steps) and 18 s (5×5×5 k-mesh, 8 steps) on 4 vCPUs (Intel Xeon).", "r²SCAN single point with band energies, 2 runs (5 atoms, 128 k-points): 8 s (bands at 23 k-points) and 12 s (bands at 99 k-points) on 4 vCPUs (Intel Xeon).", "Together these used 6.5 vCPU-minutes."]}}